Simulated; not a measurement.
{"formula": "Hf2ON2", "space_group": "C2", "property": "relaxed structure and formation energy", "method": {"name": "r²SCAN", "program": "dft", "known_error": "On compounds other than oxides and halides in our tests, it missed measured formation enthalpies by 0.06 eV per atom and volumes by 1.6% on average. Its competing phases and elements may have used any of our builds. Put on one zero, their energies agreed within 0.13 meV per atom in nine of ten, but about one magnetic run in fifty ended in another state."}, "notes": ["A learned potential took the relaxation's first steps, and DFT finished it. No distortion of lower symmetry was looked for, except any that an order of spins or orbitals brings, so the crystal may be unstable against one.", "The values with spin–orbit coupling rest on a further run, with no atom moved. All the others leave it out.", "The hull is built from a list of measured and predicted phases of these elements, in the same method. Most of those were relaxed by a learned potential and then loosely by DFT, which in a few left the potential's cell as it was.", "In our tests the cohesive energies of 22 transition metals missed by 0.4 eV per atom on average, and a compound carries its elements' errors in proportion.", "A label such as Hf1 counts that element's sites, in the structure's order.", "The formation energy is relative to hcp Hf, O₂ molecules and N₂ molecules.", "The gap in r²SCAN is typically 20 to 30% too narrow, by our tests."], "values": {"formation_energy_eV_per_atom": -2.394, "energy_above_hull_meV_per_atom": 76, "cohesive_energy_eV_per_atom": 7.42, "band_gap_eV": 2.79, "gap_is_direct": true, "least_direct_gap_eV": 2.79, "density_g_per_cm3": 10.61, "volume_Å3_per_atom": 12.55, "magnetic_order": "none", "formation_energy_with_spin_orbit_eV_per_atom": -2.391, "band_gap_with_spin_orbit_eV": 2.75, "least_direct_gap_with_spin_orbit_eV": 2.75, "dimensions_of_bonding": 3, "is_polar": true, "nearest_neighbours_Å": {"Hf–N": 2.02, "Hf–O": 2.06}, "neighbours": {"Hf1 and Hf3": "2 O at 2.06 to 2.30 Å and 4 N at 2.08 to 2.36 Å [HfO₂N₄ octahedron, uneven bonds, angles 76 to 107°]", "Hf2": "4 N at 2.02 to 2.28 Å and 2 O at 2.15 and 2.39 Å [HfN₄O₂ octahedron, uneven bonds, angles 75 to 106°]", "Hf4": "4 N at 2.03 to 2.21 Å and 2 O at 2.15 and 2.50 Å [HfN₄O₂ octahedron, uneven bonds, angles 74 to 108°]", "O1 and O3": "4 Hf at 2.06 to 2.50 Å", "O2": "4 Hf (2 at 2.07 and 2 at 2.39 Å, the nearest two 126° apart)", "N1, N2, N3 and N4": "4 Hf at 2.02 to 2.36 Å"}, "shortest_distances_of_other_pairs_Å": {"Hf–Hf": 3.12}, "lowest_mixture_of_other_formulas": [{"formula": "Hf3O3N2", "space_group": "Cmc2_1", "share_of_atoms": 0.533, "formation_energy_eV_per_atom": -2.988, "structure_is_from": "our own calculations"}, {"formula": "Hf3N4", "space_group": "Pnma", "share_of_atoms": 0.467, "formation_energy_eV_per_atom": -1.873, "structure_is_from": "the Materials Project"}], "energy_above_that_mixture_meV_per_atom": 73}, "structure": {"cell": {"a": 9.511, "b": 5.415, "c": 10.282, "beta": 108.56}, "sites": [["Hf", "4c", 0.0569, 0, 0.1608], ["Hf", "4c", 0.0607, 0.4874, 0.6601], ["Hf", "4c", 0.2016, 0.9967, 0.5899], ["Hf", "4c", 0.2098, 0.4951, 0.0881], ["O", "2a", 0, 0.312, 0], ["O", "2b", 0, 0.822, 0.5], ["O", "4c", 0.0966, 0.663, 0.2587], ["N", "4c", 0.104, 0.1569, 0.7569], ["N", "4c", 0.1474, 0.8549, 0.0029], ["N", "4c", 0.1508, 0.3632, 0.5048], ["N", "4c", 0.2471, 0.2122, 0.2508]], "relaxed_in": "r²SCAN", "before_relaxation": {"source": "a calculated one from the Materials Project", "space_group": "C2", "cell": {"a": 9.549, "b": 5.435, "c": 10.318, "beta": 108.58}, "sites": [["Hf", "4c", 0.0571, 0, 0.1609], ["Hf", "4c", 0.0604, 0.4875, 0.6597], ["Hf", "4c", 0.2014, 0.9974, 0.5899], ["Hf", "4c", 0.2097, 0.4942, 0.0874], ["O", "2a", 0, 0.3118, 0], ["O", "2b", 0, 0.8248, 0.5], ["O", "4c", 0.097, 0.6626, 0.2587], ["N", "4c", 0.1044, 0.1576, 0.7571], ["N", "4c", 0.1465, 0.8543, 0.002], ["N", "4c", 0.151, 0.3653, 0.5052], ["N", "4c", 0.2475, 0.2134, 0.2511]]}}, "notes_on_the_results": {"notes": ["Through its 2 O and 4 N, each Hf shares a face with 1 Hf, edges with 3 Hf, and corners with 9 Hf (Hf–N/O–Hf 112 to 137°).", "The crystal lies 76 meV per atom above another structure of this formula, one from the Materials Project in space group P1. That structure has a formation energy of −2.470 eV per atom and 12.7 Å³ per atom, and is listed with 40 atoms in its primitive cell. On its own mesh of k-points, that structure's gap is 2.4 eV in r²SCAN.", "No moments survive from a start with parallel spins.", "The band gap is direct, at a point near k = (0, 0.57, 0). Here k is in the reciprocal axes of the conventional cell."]}, "run_times": {"relaxation_and_ground_state": ["The learned potential PET-MAD, first guess at the structure, which DFT may not use (20 atoms): 12 s on 4 vCPUs (Intel Xeon).", "r²SCAN single point, 2 runs (20 atoms): 12 s (24 k-points) and 70 s (50 k-points, spin-polarised) on 4 vCPUs (Intel Xeon).", "r²SCAN single point (20 atoms, 192 k-points): 25 s on 16 vCPUs (Intel Xeon).", "r²SCAN relaxation (20 atoms, 50 k-points, 6 steps): 17 s on 16 vCPUs (Intel Xeon).", "r²SCAN single point with band energies, 2 runs (20 atoms, 50 k-points): 12 s (bands at 98 k-points) and 14 s (bands at 32 k-points) on 16 vCPUs.", "r²SCAN+SOC single point with band energies (20 atoms, 24 k-points, bands at 12 k-points): 28 s on 16 vCPUs (Intel Xeon).", "Together these used 32 vCPU-minutes."]}}